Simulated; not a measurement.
{"formula": "SrCu2(BO3)2", "space_group": "I-42m", "property": "orbital make-up of the electronic states", "method": {"name": "r²SCAN+U (U = 3 eV on Cu), with Löwdin's projections of the states", "program": "our DFT code", "known_error": "In our tests on eleven compounds of Cr to Ni, VASP's U, which acts on other orbitals than our DFT code's, gave the d states 1 to 9 points more of the valence edge, in one made the lowest empty state another band's, and moved the d states' centre up by up to 0.4 eV and the anion's p down by up to 0.6 in the five where those were compared, while another choice of orbitals often changes a share by 10 to 60% of itself."}, "notes": ["Our DFT code projects the states on free atoms' orbitals, made orthogonal by Löwdin's method, and our own script averages over energy, so counts and shares are approximate.", "A shell's centre is the mean energy of the middle 80% of its filled states, over all its element's atoms, and its marks are the means around their 10% and 90% points. Its count includes its share of the bonds, so a formally empty shell has one too.", "What a shell has below the lowest energy that is counted, as in the 2s bands of N, O and F, is left out, so its count can be short.", "Energies are from the valence-band top, and states are counted down to −12 eV. A shell may have gaps between its marks, so its centre is a mean and needn't be a level. Weight in a distant band can pull a mark far out, and the centre too.", "The U lowers the filled states of the shell that it acts on and raises the empty ones, so these figures depend on its size.", "The shares of the highest filled and the lowest empty state are means over any states that are degenerate with them. Those within 0.3 eV can differ, since a flatter band nearby can outweigh that state.", "The rest of the states lies in shells that aren't named, such as most elements' outer s, or in no orbital, as between the atoms. Most metals' empty p shells aren't projected on, so their neighbours' counts and shares take in part of that weight.", "The empty d shell of Sr is projected on for the shares, and not for the counts.", "The d shell of Sr is wide enough to take in part of the neighbours' states, so its weight in the filled states can be too high.", "The remaining notes are on the crystal's structure and ground state.", "In our tests on ten oxides and oxychlorides of divalent Cu, the gap in r²SCAN with a U missed measured ones by 0.4 eV on average, and was from 1.0 too narrow to 0.4 too wide.", "r²SCAN+U can choose the wrong magnetic order, or give one to a crystal that really has none."], "caution": "The crystal's structure or ground state is in some doubt; see the notes after the results.", "values": {"filled_shells": {"Cu 3d": {"electrons_per_atom": 9.2, "centre_eV": -3.59, "lower_mark_eV": -5.9, "upper_mark_eV": -1.8}, "B 2p": {"electrons_per_atom": 1.0, "centre_eV": -4.99, "lower_mark_eV": -6.6, "upper_mark_eV": -2.8}, "O 2p": {"electrons_per_atom": 5.1, "centre_eV": -3.55, "lower_mark_eV": -6.6, "upper_mark_eV": -1.3}}, "shares_within_0.3_eV_of_the_valence_band_top_percent": {"O 2p": 74, "Cu 3d": 22, "Sr 4d": 1, "B 2p": 1, "the rest": 3}, "shares_within_0.3_eV_of_the_conduction_band_bottom_percent": {"Cu 3d": 65, "O 2p": 27, "Sr 4d": 1, "B 2p": 1, "the rest": 6}, "shares_of_the_highest_filled_state_percent": {"O 2p": 79, "Cu 3d": 19, "the rest": 2}, "shares_of_the_lowest_empty_state_percent": {"Cu 3d": 67, "O 2p": 23, "Sr 4d": 1, "the rest": 8}}, "structure": {"cell": {"a": 8.988, "c": 6.691}, "sites": [["Sr", "4c", 0, 0.5, 0], ["Cu", "8i", 0.1141, 0.1141, 0.2088], ["B", "8i", 0.2054, 0.2054, 0.7619], ["O", "8i", 0.1004, 0.1004, 0.805], ["O", "16j", 0.1456, 0.3276, 0.2421]], "relaxed_in": "r²SCAN+U (U = 3 eV on Cu)", "starting_structure": "a calculated one from the Materials Project"}, "ground_state": {"method": "r²SCAN+U", "program": "our DFT code", "energy_above_hull_meV_per_atom": 23, "magnetic_order": "antiferromagnetic"}, "notes_on_the_results": {"notes": ["The remaining notes are on the crystal's structure and ground state.", "The crystal's relaxation began in space group I4cm with 22 atoms in the primitive cell, and didn't keep that symmetry.", "The electrons with a U may settle in several states, and this is the lowest that a search found in this cell."]}, "run_times": {"this_property": ["Our DFT code, r²SCAN+U single point with density of states, 2 runs (44 atoms, 48 k-points, 384-point k-mesh for the density of states, spin-polarised): 15 to 16 min each on 16 vCPUs (AMD EPYC).", "Of these, the runs added for the analysis of the shells (methods run: r²SCAN+U) used 4.0 vCPU-hours.", "Of these, the runs added for the analysis of the band edges (methods run: r²SCAN+U) used 4.2 vCPU-hours.", "A calculation may also rest on runs that weren't added for it."]}}